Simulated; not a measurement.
{"formula": "Hf2NbVGe2", "space_group": "Immm", "property": "Bader charges", "method": {"name": "r²SCAN, with Bader's analysis of the density", "program": "our DFT code", "known_error": "In our tests on over 100 crystals, our DFT code's and VASP's mean charges of an element differed by 0.01 e in the median, and by about 0.3 e at most, in perchlorates, where our DFT code's match a calculation with all the electrons."}, "notes": ["A Bader charge is not an oxidation state: in a salt it's usually smaller, and in an alloy it also counts how the atoms share the space.", "Our own script averages the atoms' charges, and gives any maximum of the density on a bond between two like atoms of a non-metal or metalloid to those atoms.", "Electrons between the atoms, as in an electride, count as an atom's unless the density has a maximum there.", "The values leave out spin–orbit coupling."], "structure": {"cell": {"a": 3.65, "b": 3.886, "c": 14.625}, "sites": [["Hf", "4i", 0, 0, 0.1775], ["Nb", "2b", 0, 0.5, 0.5], ["V", "2d", 0.5, 0, 0.5], ["Ge", "4i", 0, 0, 0.3679]], "relaxed_in": "r²SCAN", "starting_structure": "a calculated one from the Open Quantum Materials Database"}, "values": {"mean_charges_e": {"Hf": 1.36, "Nb": 0.34, "V": 0.51, "Ge": -1.78}, "mean_basin_volumes_Å3": {"Hf": 15.4, "Nb": 16.6, "V": 12.2, "Ge": 22.0}}, "ground_state": {"method": "r²SCAN", "program": "our DFT code", "energy_above_hull_meV_per_atom": 3, "magnetic_order": "none"}, "run_times": {"this_property": ["Our DFT code, r²SCAN single point with Bader charges (6 atoms, 972 k-points): 29 s on 4 vCPUs (AMD EPYC)."]}}